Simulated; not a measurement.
{"formula": "EuSnTeO6", "space_group": "P312", "property": "Mössbauer parameters", "of": {"nucleus": "151Eu"}, "method": {"name": "r²SCAN", "program": "dft", "known_error": "In our tests its isomer shifts missed 26 measured ones by 1.3 mm/s on average, of a range of 14."}, "notes": ["The parameters are for atoms at rest. Velocities are for the γ ray of 21.54 keV. The coupling is eQVzz, for the ground level's tabulated quadrupole moment Q of +903 mb (Stone, IAEA, INDC(NDS)-0833, 2021).", "The isomer shift is against EuF₃, from the density at the nucleus by a straight line that is fitted to the measured shifts of 26 sites. It spreads the shifts of Eu(II) about half as widely again as they are measured. For Eu(III) it has held only in oxides and a fluoride. Beside Cl and Br, r²SCAN left that ion partly divalent, and its shift 4 mm/s too low. We haven't compared this nucleus's calculated couplings with measured ones.", "Spin–orbit coupling is left out, which can move the gradients at and beside Eu, Sn and Te. In our tests it moved some heavy elements' by next to nothing, and Bi's in Bi₂Se₃ by over half.", "The gradients are those of the magnetic state, whose order, uneven filling of the orbitals or slight distortion can give a site a gradient or an asymmetry that the structure's symmetry forbids.", "In a metal, Eu that is really trivalent or of intermediate valence can come out too nearly divalent, with a shift that is several mm/s too low.", "The remaining notes are on the crystal's structure and ground state.", "r²SCAN can make the volume of a compound of divalent Eu 5% too small.", "r²SCAN can choose the wrong magnetic order in a metal."], "caution": "The crystal's structure or ground state is in some doubt; see the notes after the results.", "structure": {"cell": {"a": 5.349, "c": 5.229}, "sites": [["Eu", "1a", 0, 0, 0], ["Sn", "1d", "1/3", "2/3", 0.5], ["Te", "1f", "2/3", "1/3", 0.5], ["O", "6l", 0.3803, 0.0163, 0.7109]], "relaxed_in": "r²SCAN", "starting_structure": "a calculated one from the Alexandria database"}, "values": {"sites": {"Eu": {"isomer_shift_mm_per_s": -10.6, "quadrupole_coupling_mm_per_s": -7.02, "Vzz_1e21_V_per_m2": -5.58, "asymmetry": 0.08, "Vzz_axis": "along c"}}}, "ground_state": {"method": "r²SCAN", "program": "dft", "energy_above_hull_meV_per_atom": 55, "magnetic_order": "antiferromagnetic", "kind_of_order_is_decided_in_this_method": false}, "notes_on_the_results": {"notes": ["No hyperfine field is given, since in our tests at Eu and Gd its contact part was 3 to 8 times the whole measured field.", "The remaining notes are on the crystal's structure and ground state.", "The magnetic order is undecided, since the lowest states are too close to rank with confidence.", "r²SCAN puts europium's filled 4f states too high, which often closes a gap. In that functional the crystal's electrons nearly fill whole bands, so the real one may well be a semiconductor.", "Spin–orbit coupling takes the ground state's density of states at the Fermi level from 0.34 to 0.72 per eV per atom. So large a change may come from a sharp peak, and is then unreliable."]}, "run_times": {"this_property": ["r²SCAN single point with electric field gradients, 2 runs (18 atoms, spin-polarised): 3.2 min (336 k-points) and 3.6 min (720 k-points) on 16 vCPUs (AMD EPYC)."]}}